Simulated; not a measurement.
{"formula": "NaBaBiHfO6", "space_group": "F-43m", "property": "effective masses", "method": {"name": "r²SCAN without spin–orbit coupling or phonons, as the bare bands' conductivity masses, averaged over each edge's carriers at 300 K", "program": "The DFT code and BoltzTraP2 26.3.1", "known_error": "In our tests against HSE06 with spin–orbit coupling, r²SCAN's mean masses were 8% off for the electrons of 12 semiconductors and 13% off for the holes of nine, which were mostly too light."}, "notes": ["The distance to the next band is the least at one k-point, among the states within 0.1 eV of the edge.", "Spin–orbit coupling on its heavy atoms can change the masses markedly.", "The remaining notes are on the crystal's structure and ground state.", "The gap in r²SCAN is typically 20 to 30% too narrow, by our tests."], "values": {"electron_mass_mₑ": 0.38, "electron_density_of_states_mass_mₑ": 0.78, "effective_density_of_conduction_states_at_300_K_per_cm3": 1.7e+19, "conduction_bottom_at": "X", "distance_to_the_next_conduction_band_eV": 3.62, "hole_mass_mₑ": 2.2, "hole_density_of_states_mass_mₑ": 8.7, "effective_density_of_valence_states_at_300_K_per_cm3": 6.4e+20, "valence_top_at": "Γ", "distance_to_the_next_valence_band_eV": 0.0}, "structure": {"cell": {"a": 8.294}, "sites": [["Na", "4a", 0, 0, 0], ["Ba", "4b", 0.5, 0.5, 0.5], ["Bi", "4c", 0.25, 0.25, 0.25], ["Hf", "4d", 0.75, 0.75, 0.75], ["O", "24g", 0.5011, 0.25, 0.25]], "relaxed_in": "r²SCAN", "starting_structure": "a calculated one from the Alexandria database"}, "ground_state": {"method": "r²SCAN", "program": "dft", "energy_above_hull_meV_per_atom": 45, "magnetic_order": "none"}, "notes_on_the_results": {"notes": ["Three bands meet at the valence top, to within 5 meV."]}, "run_times": {"this_property": ["r²SCAN single point with band energies, 4 runs (10 atoms, 4×4×4 k-mesh): from 11 s (bands at 20 k-points) to 38 s (bands at 143 k-points) on 4 vCPUs (Intel Xeon), summing to 95 s.", "r²SCAN single point with band energies, 2 runs (10 atoms, 4×4×4 k-mesh, bands at 320 k-points): 17 to 23 s each on 16 vCPUs (Intel Xeon).", "BoltzTraP2, band interpolation and Boltzmann transport (10 atoms, 4 bands, 276 irreducible k-points): 14 s on 4 vCPUs (AMD EPYC).", "Together these used 18 vCPU-minutes."]}}